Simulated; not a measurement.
{"reaction": "[InH2(OMe)]2 → 2 InH2(OMe)", "what": "Splitting the dimer of dihydrido(methoxo)indium, in the gas", "ligands": {"OMe": "methoxo"}, "about": "Each species is calculated as one uncharged molecule in vacuum, in its lowest form found, whatever its form in a real solid, liquid or vapour. Molecules are chosen to fill series, and some have never been made.", "series": ["Splitting the dimer of MH2(OMe), in the gas", "Splitting the dimer of In(OMe)Z2, in the gas", "Splitting the dimer of InH2Z, in the gas"], "method": {"program": "The DFT code, in Gaussian basis sets, with all electrons and scalar relativity (X2C).", "structures": "Shapes, conformers and spins were searched with the learned potential OrbMol-v2. The lowest few of each spin were then relaxed in PBE0-D3(BJ), which also gave the harmonic vibrations. That used x2c-TZVPPall on C and H, and the energies' basis on other atoms.", "energies": "Single points on those structures, each with a search for lower electronic states, in x2c-TZVPPall (quadruple zeta from K on) with added diffuse functions, and with no counterpoise correction. Open shells are unrestricted, and so is a singlet where that lowers it. Each species has the spin that is lowest in ωB97M-V, which is the main method. ωB97M(2) is a double hybrid.", "CCSD(T)": "On restricted Hartree–Fock orbitals, in x2c-TZVPPall, plus MP2's change on going to x2c-QZVPPall with added diffuse functions. Hf to Hg instead have cc-pwCVTZ-PP and cc-pwCVQZ-PP, with core potentials. The valence is correlated, with any shells just under it, and the rest is frozen. It isn't extrapolated to a complete basis.", "thermal_terms": "An ideal gas at 1 bar, of rigid rotors with PBE0-D3(BJ)'s unscaled harmonic vibrations. The entropy of modes under about 100 cm⁻¹ is damped by Grimme's formula. Only one conformer counts, so entropies and free energies of floppy molecules are rough. All the methods share these terms, and the spin–orbit shift.", "charges_and_bond_orders": "Intrinsic charges and spin populations come from the DFT code's own form of intrinsic atomic orbitals, and bond orders are Wiberg–Mayer indices in similar orbitals.", "spin_orbit_coupling": "Its shift is that of self-consistent two-component PBE0, in a triple-zeta basis with spin–orbit core potentials on heavy atoms. A light degenerate radical has its first-order lowering instead, and a free F, Cl or Br atom has its hydride's shift plus that lowering (an atom's from the DFT code's built-in PBE atom)."}, "check_against_measurements": "This reaction counts as unchecked, as the check had too few cases like it. On 20 measured enthalpies of splitting dimers (halides of Li, Na, K, Al, Ga, In, Sn and Fe, and Al2Me6), ωB97M-V is off by a mean of 5 kJ/mol (3.1%), and passes the marks that were set beforehand.", "check_of_the_search": "Of 139 random reactions that were searched again, with 2.5 times the effort and other random starts, 0 of 263 species and 2 of 32 saddles came out over 4 kJ/mol lower. The largest fall in a barrier was 41 kJ/mol (13%). The reaction enthalpies moved by a mean of 0.1 kJ/mol (0.04%). That leaves out 1 whose repeat hadn't ended.", "products_less_reactants": {"enthalpy_at_298_K_kJ_per_mol": {"ωB97M-V": 207.8, "PBE0-D3(BJ)": 196.6, "r²SCAN-D4": 204.7, "ωB97M(2)": 209.9, "CCSD(T)": 211.2}, "agreement": "The 5 values agree on its sign. They span 15 kJ/mol, or 7% of ωB97M-V's.", "its_parts_kJ_per_mol": {"ωB97M-V electronic energy": 215.5, "spin–orbit shift": -0.3, "PBE0-D3(BJ) zero-point energy": -7.8, "heating to 298 K": 0.4}, "PBE0-D3(BJ)_entropy_at_298_K_J_per_mol_K": 184, "ωB97M-V_Gibbs_energy_at_1_bar_kJ_per_mol": {"298 K": 153, "500 K": 114, "700 K": 76}, "D3(BJ)_dispersion's_part_of_PBE0's_value_kJ_per_mol": 14.6}, "ceilings_on_the_rate": {"method": "A rough ceiling, as no path was searched: the equilibrium constant, times the rate at which the two products would rejoin if every collision of hard spheres 5 Å across did so, and at most kT/h. A barrier to rejoining, a change of spin or the need to line up makes the real rate lower, perhaps by powers of ten. It's the forward rate alone, in the high-pressure limit, so a small molecule at a reactor's pressure can be far slower, and a surface far faster. The rates aren't checked against measurements, and an error of 10 kJ/mol changes one 8-fold at 300 °C. The methods share their entropies, whose error can be tenfold too, and isn't in the spread.", "200 °C": {"log10_of_the_rate_per_s": {"ωB97M-V": -3.8, "PBE0-D3(BJ)": -2.6, "r²SCAN-D4": -3.5, "ωB97M(2)": -4.1, "CCSD(T)": -4.2}, "spread_across_methods_in_powers_of_ten": 1.6, "in_ωB97M-V": {"set_by": "the products' parting", "ΔH_kJ_per_mol": 205, "log10_of_the_prefactor_of_exp(−ΔH/RT)_per_s": 18.9}}, "300 °C": {"log10_of_the_rate_per_s": {"ωB97M-V": 0.2, "PBE0-D3(BJ)": 1.2, "r²SCAN-D4": 0.5, "ωB97M(2)": 0.0, "CCSD(T)": -0.1}, "spread_across_methods_in_powers_of_ten": 1.3, "in_ωB97M-V": {"set_by": "the products' parting", "ΔH_kJ_per_mol": 204, "log10_of_the_prefactor_of_exp(−ΔH/RT)_per_s": 18.8}}, "400 °C": {"log10_of_the_rate_per_s": {"ωB97M-V": 3.0, "PBE0-D3(BJ)": 3.8, "r²SCAN-D4": 3.2, "ωB97M(2)": 2.8, "CCSD(T)": 2.7}, "spread_across_methods_in_powers_of_ten": 1.1, "in_ωB97M-V": {"set_by": "the products' parting", "ΔH_kJ_per_mol": 202, "log10_of_the_prefactor_of_exp(−ΔH/RT)_per_s": 18.7}}}, "species": [{"species": "[InH2(OMe)]2", "name": "dihydrido(methoxo)indium dimer", "formula": "C2H10In2O2", "spin": "singlet", "starts_relaxed": {"by the learned potential": 64, "by DFT, until clearly higher": 2}, "in_PBE0-D3(BJ)": {"bonds_to_the_centre": [{"ligand": "H", "count": 4, "distances_Å": {"In–H": 1.714}, "bond_order": 0.92, "relaxed_force_constant_N_per_m": 195, "ligand's_intrinsic_charge_e": -0.18}, {"ligand": "OMe", "count": 2, "binds": "bridging", "distances_Å": {"In–O": [2.158, 2.159]}, "sum_of_those_bonds'_orders": 0.87, "ligand's_intrinsic_charge_e": -0.45}], "angles_degrees": {"H–In–H": [135], "H–In–O": [105, 109], "O–In–O": [79]}, "distance_between_the_centres_Å": 3.334, "bond_order_between_the_centres": 0.03, "centre's_charge_e": {"intrinsic": 0.81, "Bader": 1.39}, "dipole_moment_D": 0.04, "highest_filled_level_eV": -7.55, "orbital_gap_eV": 6.68, "zero_point_energy_kJ_per_mol": 285.5, "entropy_at_298_K_J_per_mol_K": 451, "strongest_harmonic_infrared_bands_[cm⁻¹,km/mol]": [[451, 378], [577, 484], [1096, 398], [1837, 160], [1846, 477]], "atoms_Å": "In 0.000 0.000 0.000; H 0.953 0.620 1.282; H -1.679 -0.170 -0.298; C 1.758 1.859 -1.784; O 0.984 0.680 -1.796; H 1.151 2.710 -1.461; H 2.129 2.083 -2.788; H 2.619 1.778 -1.111; In 1.817 -1.168 -2.539; H 3.506 -1.019 -2.289; H 0.821 -1.776 -3.796; C 0.138 -3.044 -0.692; O 0.871 -1.840 -0.719; H 0.767 -3.882 -1.005; H -0.212 -3.257 0.322; H -0.736 -3.007 -1.354"}}, {"species": "InH2(OMe)", "name": "dihydrido(methoxo)indium", "formula": "CH5InO", "spin": "singlet", "starts_relaxed": {"by the learned potential": 24, "by DFT, until clearly higher": 3}, "in_PBE0-D3(BJ)": {"bonds_to_the_centre": [{"ligand": "H", "count": 1, "distances_Å": {"In–H": 1.714}, "bond_order": 0.91, "relaxed_force_constant_N_per_m": 194, "ligand's_intrinsic_charge_e": -0.18}, {"ligand": "H", "count": 1, "distances_Å": {"In–H": 1.704}, "bond_order": 0.93, "relaxed_force_constant_N_per_m": 203, "ligand's_intrinsic_charge_e": -0.17}, {"ligand": "OMe", "count": 1, "distances_Å": {"In–O": 1.988}, "bond_order": 0.8, "relaxed_force_constant_N_per_m": 291, "ligand's_intrinsic_charge_e": -0.5}], "angles_degrees": {"H–In–H": [136], "H–In–O": [112]}, "centre's_charge_e": {"intrinsic": 0.85, "Bader": 1.32}, "dipole_moment_D": 1.66, "highest_filled_level_eV": -7.33, "orbital_gap_eV": 5.77, "zero_point_energy_kJ_per_mol": 138.8, "entropy_at_298_K_J_per_mol_K": 317, "strongest_harmonic_infrared_bands_[cm⁻¹,km/mol]": [[516, 192], [536, 106], [1127, 190], [1835, 110], [1878, 168]], "atoms_Å": "In 0.000 0.000 0.000; H -0.781 1.163 -0.989; H 1.089 0.029 1.310; C -1.363 -2.169 -1.555; O -0.486 -1.859 -0.511; H -2.221 -2.738 -1.176; H -0.860 -2.792 -2.304; H -1.760 -1.285 -2.076"}}], "notes_on_the_results": {"remarks": ["The dimer is bridged by 2 OMe."]}, "run_times": ["search over shapes, conformers and spins, with the learned potential OrbMol-v2, 2 runs (8 to 16 atoms): 24 to 193 s each on 4 vCPUs (AMD EPYC).", "PBE0-D3(BJ) relaxations and vibrations, in the DFT code (16 atoms): 355 s on 8 vCPUs (AMD EPYC).", "single points in four functionals, with PBE0's charges and bond orders, in the DFT code (16 atoms): 150 s on 8 vCPUs (AMD EPYC).", "PBE0-D3(BJ) relaxations and vibrations, in the DFT code (8 atoms): 298 s on 4 vCPUs (AMD EPYC).", "single points in four functionals, with PBE0's charges and bond orders, in the DFT code (8 atoms): 60 s on 4 vCPUs (AMD EPYC).", "PBE0 single points without and with spin–orbit coupling, in the DFT code (16 atoms): 11 s on 8 vCPUs (AMD EPYC).", "CCSD(T) in a triple-zeta basis, and MP2 in a quadruple-zeta one, in the DFT code (16 atoms): 244 s on 16 vCPUs (AMD EPYC).", "PBE0 single points without and with spin–orbit coupling, in the DFT code (8 atoms): 8 s on 4 vCPUs (AMD EPYC).", "CCSD(T) in a triple-zeta basis, and MP2 in a quadruple-zeta one, in the DFT code (8 atoms): 19 s on 8 vCPUs (AMD EPYC)."]}